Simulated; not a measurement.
{"formula": "FeAl6", "space_group": "Cmcm", "property": "dilute substitutional solute", "of": {"solute": "Sb"}, "method": {"name": "r²SCAN supercell, relaxed in a fixed cell and corrected for its strain", "program": "dft", "known_error": "In pure non-magnetic metals, plain r²SCAN missed 22 measured heats of solution by 0.13 eV on average and up to 0.5, 32 changes of volume by 0.6 Å³ and up to 3.8, with transition metals' the worst, and 18 bindings with a vacancy by 0.07 eV and up to 0.2, and all three heats at saturation were 0.3 to 0.7 eV too high; no compound was checked."}, "notes": ["One atom of Sb took the place of one of Al or Fe in a supercell of 56 atoms that repeats every 9.8 Å, and the atoms were relaxed in the fixed cell. Each of four unlike sites was calculated.", "An element's sites are numbered in the order in which the structure lists them.", "The remaining notes are on the crystal's structure and ground state.", "r²SCAN puts the magnetic metals Cr, Fe and Co too low in energy beside many of their compounds, so one that has been made can seem unstable, most of all where that element is among its competing phases."], "values": {"replaces": "Al", "site": ["Al", "8g", 0.1819, 0.7088, 0.25], "heat_of_solution_from_its_element_eV": 1.69, "chemical_potential_of_the_replaced_atom_for_that_heat_from_its_element_eV": 0.0, "heat_of_solution_at_saturation_eV": 2.23, "change_of_volume_Å3_per_solute_atom": 8.4}, "structure": {"cell": {"a": 7.38, "b": 6.408, "c": 8.682}, "sites": [["Fe", "4c", 0, 0.0386, 0.25], ["Al", "8e", 0.1767, 0, 0], ["Al", "8f", 0, 0.3524, 0.0984], ["Al", "8g", 0.1819, 0.7088, 0.25]], "relaxed_in": "r²SCAN", "starting_structure": "a calculated one from the Materials Project"}, "ground_state": {"method": "r²SCAN", "program": "dft", "energy_above_hull_meV_per_atom": 6, "magnetic_order": "none"}, "notes_on_the_results": {"notes": ["Its heat of solution on Al3 is 1.69 eV, counted from rhombohedral Sb (space group R-3m). That is for the growth of the host that favours the solute most, with a chemical potential, counted from the element at 0 K, of 0.00 eV for Al, in equilibrium with elemental Al. The heat would be 1.69 eV on Al1, 1.89 eV on Al2 and 3.63 eV on Fe, in the growth that favours each. At saturation the heat on Al3 is 2.23 eV, with chemical potentials, counted from the elements at 0 K, of −0.54 eV for Sb and 0.00 eV for Al, in equilibrium with elemental Al and solid AlSb from the Materials Project. The higher the heat at saturation, the less dissolves.", "With the Sb on Al3, relaxing moves the nearest atoms: 2 Fe by under 0.01 Å on average; 9 Al by 0.01 to 0.20 Å outwards. The Sb ends 0.19 Å off the site, and as nearest neighbours has 2 Fe at 2.55 to 2.65 Å and 9 Al at 2.74 to 3.02 Å. By the cell's stress and the host's bulk modulus, each atom of Sb would swell the crystal by 8.4 Å³, or 57% of a mean atom's volume. For the fixed cell's strain, 0.02 eV has been taken off its energy there. This state has no moments, and no run started with one on the solute.", "On Al1 the Sb would change the volume by +8.7 Å³, and has 2 Fe at 2.60 Å and 9 Al at 2.76 to 2.98 Å. On Al2 it would change the volume by +9.4 Å³, and has 1 Fe at 2.50 Å and 10 Al at 2.67 to 2.96 Å. On Fe it would change the volume by +26.4 Å³, and has 10 Al at 2.59 to 2.94 Å.", "No site between the atoms was calculated. Each cell was relaxed again after the Sb had been pushed 0.3 Å off its place, so that no symmetry could hold it. That gained no more than 0.02 eV. A lower form may still have been missed. Zero-point motion and the entropy of vibrations are left out."]}, "run_times": {"this_property": ["Choice of a supercell: 4 s on 16 vCPUs (AMD EPYC).", "r²SCAN single point (14 atoms, 768 k-points): 10 s on 16 vCPUs (AMD EPYC).", "r²SCAN single point, 10 runs: from 8 s (14 atoms, 768 k-points) to 99 s (56 atoms, 192 k-points) on 16 vCPUs (AMD EPYC), summing to 9.4 min.", "r²SCAN relaxation in a fixed cell, 12 runs (56 atoms, 3×3×3 k-mesh): from 22 s to 53 s (both of those: 6 steps) on 16 vCPUs, summing to 6.8 min.", "Together these used 4.4 vCPU-hours.", "Its runs, timed or not, include those on the perfect crystal, but not any shared ones behind its elements' energies and its competing phases."]}}